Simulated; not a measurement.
{"formula": "Li2Al(CO3)(PO4)", "space_group": "P2_1/m", "property": "band gap", "method": {"name": "HSE06, without phonons or spin–orbit coupling, but for the values that name the coupling", "program": "dft"}, "notes": ["Coordinates of k are in the reciprocal axes of the conventional cell."], "structure": {"cell": {"a": 4.949, "b": 6.143, "c": 8.292, "beta": 94.32}, "sites": [["Li", "4f", 0.2216, 0.015, 0.2896], ["Al", "2e", 0.7912, 0.25, 0.1541], ["C", "2e", 0.7336, 0.25, 0.4373], ["P", "2e", 0.2719, 0.25, 0.925], ["O", "2e", 0.1417, 0.25, 0.0883], ["O", "2e", 0.536, 0.25, 0.3224], ["O", "2e", 0.582, 0.25, 0.9629], ["O", "2e", 0.6945, 0.25, 0.5846], ["O", "2e", 0.971, 0.25, 0.3805], ["O", "4f", 0.1821, 0.0505, 0.8259]], "relaxed_in": "r²SCAN", "starting_structure": "a calculated one from the Materials Project"}, "values": {"band_gap_eV": 7.74, "gap_type": "indirect", "valence_top_at": "zone-boundary point k = (0.5, 0, 0)", "conduction_bottom_at": "Γ", "least_direct_gap_eV": 7.79, "least_direct_gap_at": "Γ", "band_gap_with_spin_orbit_eV": 7.74}, "ground_state": {"method": "r²SCAN", "program": "dft", "energy_above_hull_meV_per_atom": 24, "band_gap_eV": 6.58, "magnetic_order": "none"}, "notes_on_the_results": {"notes": ["Spin–orbit coupling doesn't change the gap in r²SCAN on this structure, and so is taken not to change HSE06's."], "on_the_method": {"known_error": "In our tests on 19 crystals other than halides to which it gave over 6 eV, HSE06 missed the measured gap, mostly an edge of absorption, by 0.65 eV on average, and was usually too narrow."}}, "run_times": {"this_property": ["HSE06 single point with band energies (24 atoms, 24 k-points, bands at 5 k-points): 8 s on 16 vCPUs (AMD EPYC).", "r²SCAN+SOC single point with band energies (24 atoms, 36 k-points, with a search for the band edges over many further k-points): 32 s on 16 vCPUs (Intel Xeon).", "Together these used 11 vCPU-minutes.", "Of these, the runs added for a study of the band edges with spin–orbit coupling (methods run: r²SCAN+SOC) used 8.5 vCPU-minutes.", "A calculation may also rest on runs that weren't added for it."]}}